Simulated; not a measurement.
{"formula": "HfAu4Al2", "space_group": "R-3m", "property": "orbital make-up of the electronic states", "method": {"name": "r²SCAN, with Löwdin's projections of the states", "program": "our DFT code", "known_error": "In our tests on 61 crystals, our DFT code and VASP agreed within 0.05 eV on a centre and 1 point on a share nine times in ten, but another choice of orbitals often changes a share by 10 to 60% of itself, and typically moves a centre by 0.1 eV, or by 0.3 for an early metal's d and 0.7 for a metal's p."}, "notes": ["Our DFT code projects the states on free atoms' orbitals, made orthogonal by Löwdin's method, and our own script averages over energy, so counts and shares are approximate.", "A shell's centre is the mean energy of the middle 80% of its filled states, over all its element's atoms, and its marks are the means around their 10% and 90% points. Its count includes its share of the bonds, so a formally empty shell has one too.", "Energies are from the Fermi level, and states are counted down to −12 eV, or −17 for Hf 5d and Al 3p. A shell may have gaps between its marks, so its centre is a mean and needn't be a level. Weight in a distant band can pull a mark far out, and the centre too.", "Densities of states are of both spins, and are converged to about 5%, except beside narrow peaks and in dips. Those at the Fermi level are averaged over about 0.1 eV, so beside a steep edge they take in its tail.", "The rest of the states lies in shells that aren't named, such as most elements' outer s, or in no orbital, as between the atoms. Most metals' empty p shells aren't projected on, so their neighbours' counts and shares take in part of that weight.", "These states are calculated without spin–orbit coupling, which would split Au 5d and Hf 5d."], "values": {"filled_shells": {"Hf 5d": {"electrons_per_atom": 3.1, "centre_eV": -2.88, "lower_mark_eV": -6.9, "upper_mark_eV": -0.3}, "Au 5d": {"electrons_per_atom": 9.6, "centre_eV": -5.27, "lower_mark_eV": -6.7, "upper_mark_eV": -3.6}, "Al 3p": {"electrons_per_atom": 2.6, "centre_eV": -3.88, "lower_mark_eV": -7.4, "upper_mark_eV": -0.5}}, "states_at_the_fermi_level_per_eV_per_atom": 0.47, "mean_states_per_eV_per_atom_in_ranges_from_the_fermi_level": {"−1.5 to 0 eV": 0.42, "−0.3 to 0 eV": 0.49, "0 to 0.3 eV": 0.42, "0 to 1.5 eV": 0.34}, "shares_at_the_fermi_level_percent": {"Hf 5d": 40, "Al 3p": 28, "Au 5d": 16, "the rest": 17}, "states_at_the_fermi_level_per_eV_per_atom_of_its_element": {"Hf 5d": 1.31, "Au 5d": 0.13, "Al 3p": 0.45}}, "structure": {"cell": {"a": 4.345, "c": 23.311}, "sites": [["Hf", "3a", 0, 0, 0], ["Au", "6c", 0, 0, 0.1318], ["Au", "6c", 0, 0, 0.3929], ["Al", "6c", 0, 0, 0.2443]], "relaxed_in": "r²SCAN", "starting_structure": "a calculated one from the Alexandria database"}, "ground_state": {"method": "r²SCAN", "program": "our DFT code", "energy_above_hull_meV_per_atom": 72, "magnetic_order": "none"}, "notes_on_the_results": {"notes": ["Within 1.5 eV of the Fermi level the density of states, per eV and atom and averaged over about 0.1 eV, is highest (0.50) at −0.15 eV. Within 1.5 eV of the Fermi level it is lowest (0.23) at +1.30 eV."]}, "run_times": {"this_property": ["Our DFT code, r²SCAN single point with density of states (7 atoms, 10×10×10 k-mesh, 18×18×18 k-mesh for the density of states): 40 s on 16 vCPUs (Intel Xeon)."]}}